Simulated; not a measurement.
{"material": "amorphous In₀.₆La₀.₄O₁.₅ on GaN", "family": "amorphous insulators on GaN and silicon carbide", "design": {"channel": "GaN", "host": "In", "guest": "La", "share": 0.4, "nitrogen": 0}, "what": "band alignment of amorphous In₀.₆La₀.₄O₁.₅ on GaN(0001)", "method": "The line-up is the mean of 10 stacks in r²SCAN, and the insulator's edges are the median of 6 vibrating cells in dielectric-dependent PBE0. All were quenched with the learned potential PET-MAD. The channel's edges are HSE06's, with spin–orbit coupling. The code is our DFT code, but for the channel's lattice and spin–orbit shift and the permittivity, which are VASP's. The interfaces are abrupt, with no interlayer. A stack has a gap if r²SCAN gives it over 0.3 eV at its one k-point. The others are averaged in, and the barriers are unsound if they are the majority. The optical permittivity is from r²SCAN in VASP.", "check_against_measurements": {"summary": "Barriers for holes were compared with 18 photoemission values from three groups, mostly of simple oxides on GaN. A change of insulator within one group's values was 0.63 eV off, against 1.03 eV for predicting no change, but among the metal oxides alone it was hardly better than predicting no change. Barriers for electrons failed the same check (1.6 eV off, no better than no change), and oxynitrides, the interface's own dipole and the other properties are unchecked.", "properties": {"barrier for holes": {"bar": "missed, with an error in a change of 0.63 eV, where 0.5 was allowed and predicting no change gives 1.03", "least_change_taken_as_resolved": "0.65 eV"}}, "failed": {"barrier for electrons": "an error in a change of 1.63 eV, against a bar of 0.50 and 1.60 for predicting no change"}}, "known_limit": "Against 12 measured cases on GaN and SiC, ten of this method's conduction edges were within about 0.8 eV, as often high as low. MgO's was about 3 eV too low, and that of an oxide of Al and Ti 1.5 eV too high. So a change in the barrier for electrons between insulators was no better than predicting none.", "caveats": ["By our own rule, a cell is partly crystallised if its cations' strongest Bragg peak is over half a perfect crystal's. Glassy ones have 0.15 to 0.4 of it, and some lie between.", "The hybrid's gaps of these glasses can miss those of real films by about 2 eV either way. Silica's is 9.9 eV against a measured 8.9 (Afanas'ev and Stesmans, 2000), and MgO's barriers on GaN are 2.3 eV for holes and 0.1 for electrons, against a measured 1.2 and 2.8 (Supardan and colleagues, 2019)."], "percent_of_stacks_with_a_gap": 100.0, "channel_gap_ev": 3.154, "values": {"electron_barrier_ev": -0.607, "hole_barrier_ev": 1.02, "insulator_gap_ev": 3.567, "density_g_cm3": 6.396, "optical_permittivity": 4.188}, "standard_errors_of_sampling": {"electron_barrier_ev": 0.121, "hole_barrier_ev": 0.126, "insulator_gap_ev": 0.062, "density_g_cm3": 0.052, "optical_permittivity": 0.026}, "partly_crystallised_but_counted_with_the_rest": {"stacks": "0 of 10", "cells_of_the_glass": "0 of 6"}, "definitions": "The barrier for holes is the channel's valence edge less the insulator's, and that for electrons is the insulator's conduction edge less the channel's. By our own rule, the glass's valence edge passes over one filled level for every 20 anions, which in oxides usually puts it 0.2 to 0.7 eV under the highest, and with nitrogen can put it further. Its conduction edge passes over up to as many empty levels that are spread over fewer than ten atoms.", "run_times": ["r²SCAN and HSE06 on the channel's crystal in our DFT code (4 atoms): 11 s on 16 vCPUs (Intel Xeon).", "melt, quench and vibrations of the glass with PET-MAD, 6 runs (105 atoms): 1,956 to 1,993 s each on 4 vCPUs (AMD EPYC).", "r²SCAN relaxation of the glass in our DFT code, 6 runs (105 atoms): 412 to 1,468 s each on 16 vCPUs (Intel Xeon).", "levels of the glass in our DFT code, once with HSE06 and twice with dielectric-dependent PBE0, 6 runs (105 atoms): 427 to 1,311 s each on 16 vCPUs (Intel Xeon).", "melt and quench of the insulator on the channel with PET-MAD, 10 runs (287 atoms): 978 to 1,679 s each on 16 vCPUs (AMD EPYC).", "r²SCAN relaxation of the stack in our DFT code, 10 runs (377 atoms): 494 to 1,819 s each on 16 vCPUs (Intel Xeon)."]}